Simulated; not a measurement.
{"formula": "K2Fe(SO4)2·2H2O", "space_group": "P-1", "property": "lattice thermal conductivity", "of": {"temperature_K": 300}, "method": {"name": "the phonons' Boltzmann equation with three-phonon, four-phonon and isotope scattering but none by spins, and wave-like tunnelling between branches, on forces from r²SCAN+U", "program": "The DFT code, phono3py 4.13 and FourPhonon 1.3, with our own scripts for the force constants", "known_error": "In our tests near 300 K, some in PBEsol, crystals that were too anharmonic for this method or had imaginary modes came out at 0.3 to 4 times the measured value."}, "notes": ["The crystal is taken as perfectly ordered, and any mixing of its elements on one kind of site, as in a solid solution, would usually lower the conductivity, and greatly if their masses differ widely.", "The forces are those of the antiferromagnetic state that was calculated, at 0 K. Heat that the spins carry is left out, and so is their scattering of phonons. That scattering would lower the lattice's part, above all where the spins are disordered. In our test at 300 K, MnF₂, MnO and MnTe, and NiO and Fe₂O₃ with a U, came out at 0.7 to 1.4 times their measured conductivities, but Cr₂O₃ at 3.4 times.", "An element's sites are numbered in the order in which the structure lists them.", "Wavevectors q are in the reciprocal axes of the conventional cell.", "The remaining notes are on the crystal's structure and ground state.", "In our tests on oxides, the gap in r²SCAN with a U missed measured ones by 0.5 eV on average, and was about as often too wide as too narrow.", "r²SCAN+U can choose the wrong magnetic order, or give one to a crystal that really has none."], "caution": "Some of these results are doubtful; see the notes after them.", "values": {"conductivity_W_per_m_K": null}, "structure": {"cell": {"a": 5.384, "b": 6.466, "c": 7.277, "alpha": 110.37, "beta": 95.7, "gamma": 105.89}, "sites": [["K", "2i", 0.2841, 0.6777, 0.2618], ["Fe", "1a", 0, 0, 0], ["H", "2i", 0.1334, 0.9649, 0.6725], ["H", "2i", 0.1646, 0.1611, 0.3969], ["S", "2i", 0.3618, 0.6923, 0.7772], ["O", "2i", 0.0355, 0.0152, 0.3011], ["O", "2i", 0.1576, 0.7265, 0.9011], ["O", "2i", 0.2696, 0.4487, 0.6324], ["O", "2i", 0.4015, 0.857, 0.6749], ["O", "2i", 0.3877, 0.261, 0.0847]], "relaxed_in": "r²SCAN+U (U = 2.5 eV on Fe)", "starting_structure": "a calculated one from the Materials Project"}, "ground_state": {"method": "r²SCAN+U", "program": "dft", "energy_above_hull_meV_per_atom": 0, "magnetic_order": "antiferromagnetic"}, "notes_on_the_results": {"notes": ["The conductivity isn't settled, since the calculation gives its phonons a mean width of 16.6% of their frequencies, counting none as over 100%, which is too wide for the method, whose limit is 8%. That width may be the method's error, since the crystal has stiff bonds, with phonons up to 3644 cm⁻¹, and where such bonds swing, as in a molecular ion, this method can overstate four-phonon scattering. Without four-phonon scattering, whose calculated rates are unsure once they are so high, the mean width would be 4.0%. The fitted force constants give no imaginary phonon.", "The solution itself came to 1.36 W/(m K), as a mean over directions. That and the figures below may be far off, and count as no values. In our tests, crystals that were too anharmonic mostly came out at 0.4 to 0.9 times their measured conductivities, but CuI at 4 times. The force constants were fitted to the forces in 70 randomly displaced supercells, with Born charges found by perturbation theory with PBEsol+U, on the crystal as relaxed in that, with a U of 3.5 eV on Fe.", "By direction, the solution came to 1.84 W/(m K) along a, 1.07 along b and 0.90 along c, and its principal values are 0.74, 1.45 and 1.88. The lowest lies 28° from c.", "The heat capacity is 2.18 MJ/(m³ K). In displacements as large as classical thermal motion's, the cubic forces are 15% of the harmonic ones. The strongest bonds set that figure, which says little of a loosely held atom. Over all the modes, most of which carry little heat, the phonons' widths are on average 16.6% of their frequencies, and would be 4.0% without four-phonon scattering. Four-phonon collisions make 43% of the scattering of those that carry the heat.", "Half of the heat is carried by phonons below 46 cm⁻¹, and nine tenths below 182, in a spectrum that reaches 3644 and whose widest gap runs from 1656 to 3428. Half is carried by free paths of over 5.5 nm, in modes that hold 0.72% of the heat capacity. Half is carried by phonons that are faster than 2.4 km/s, and half by those that live longer than 2.0 ps. These medians follow whichever modes still carry the heat, so more scattering can raise them. Those figures are of the mean over directions. In the worst one, half of the heat is carried by modes that hold 0.52% of the heat capacity, and the carriers' velocities have a median component that way of 1.5 km/s, and their lifetimes a median of 1.9 ps. In the best, those are 0.50%, 1.9 km/s and 1.9 ps.", "By frequency, in steps of 50 cm⁻¹ from zero, the shares of the heat are 55, 23, 9, 5, 2, 1 and 1%, with 4% above 350. By branch, counted from the lowest at each wavevector, the first 6 carry 22, 28, 18, 3, 4 and 2%, and the other 51 together 22%.", "These are the 8 modes with the largest shares of the heat on this mesh of 441 wavevectors, each with its number of equivalent wavevectors, its frequency, speed and lifetime, and their joint share: branch 2 at q = (0, 0, 1/7), ×2, 18 cm⁻¹, 2.9 km/s, 18 ps, 3.8%; branch 3 at q = (1/9, 0, 0), ×2, 40 cm⁻¹, 5.4 km/s, 4.5 ps, 3.4%; branch 3 at q = (1/9, 0, −1/7), ×2, 45 cm⁻¹, 5.4 km/s, 3.6 ps, 2.6%; branch 3 at q = (0, 0, 1/7), ×2, 33 cm⁻¹, 4.5 km/s, 4.3 ps, 2.1%; branch 1 at q = (0, 0, 1/7), ×2, 14 cm⁻¹, 2.0 km/s, 20 ps, 2.0%; branch 2 at q = (0, 1/7, 0), ×2, 25 cm⁻¹, 3.2 km/s, 7.2 ps, 2.0%; branch 1 at q = (0, 1/7, −1/7), ×2, 19 cm⁻¹, 2.7 km/s, 8.3 ps, 1.7%; branch 2 at q = (1/9, 0, 0), ×2, 24 cm⁻¹, 3.3 km/s, 5.8 ps, 1.7%. The modes nearest Γ also stand for the longer waves that the mesh misses, so their shares, and those of the lowest frequencies, depend on the mesh. The four-phonon rates are sampled at random, so the lifetime and share of a mode that is scattered mostly that way can be far off.", "It would be 43% higher without four-phonon scattering, the same with one isotope of each element, and the same by relaxation times. Tunnelling between modes gives 58% of it, or 0.79 W/(m K), which is left out of the shares of the heat above. Our own correction for the longest sound waves, which phono3py's mesh samples poorly, gives 7% of the conductivity. In grains of 100 nm, whose walls scatter every phonon, it is 1.30 W/(m K), or 96% as much. That includes 0.79 W/(m K) of tunnelling, which was calculated again with the walls' scattering added to the modes' widths. Of the heat in those grains, tunnelling aside, half is carried below 50 cm⁻¹ and nine tenths below 193, and the lowest three branches carry 66%. With tunnelling, the conductivity within such a grain is 1.77 W/(m K) along a, 1.03 along b and 0.85 along c. Tunnelling isn't calculated again for the mean values without four-phonon scattering and with one isotope of each element, but is held at 0.79 W/(m K).", "By the fitted force constants, the lowest optical mode at Γ is 62 cm⁻¹, with 62% of its kinetic energy on K and 31% on O (11% on O2); and the lowest mode of the waves that double the cell, at q = (0, 0, 1/2), is 34 cm⁻¹, moving the atoms mostly along b, with 42% of its kinetic energy on O, 24% on K, 17% on S and 17% on Fe. Under 40 cm⁻¹ the fit can be off by tens of cm⁻¹, and can hide a weak instability. A mode can be low because its atoms are heavy, so these shares needn't show which atom is held most loosely.", "At 300 K its phonons are strongly damped. Heat then also shifts their frequencies, which is left out, and can change the value by a third or more. The widths and the four-phonon share may be too high, and the conductivity too low, since the crystal has stiff bonds, with phonons up to 3644 cm⁻¹, and where such bonds swing, as in a molecular ion, this method can overstate four-phonon scattering. Hydrogen's zero-point motion is large, and its effect on the force constants is left out. In our test, r²SCAN gave LiH 1.5 times its measured conductivity, and NaH 3 times a pressed pellet's.", "A separate calculation of its harmonic spectrum, by frozen waves, found no imaginary mode at its own wavevectors."]}, "run_times": {"this_property": ["Drawing of randomly displaced supercells: 8 s on 4 vCPUs (AMD EPYC).", "r²SCAN+U single point, 74 runs (spin-polarised): from 26 s (114 atoms, 2 k-points) to 3.5 min (190 atoms, 2 k-points) on 16 vCPUs, summing to 1.8 h.", "PBEsol+U single point, 3 runs (38 atoms, spin-polarised): from 12 s (24 k-points) to 27 s (100 k-points) on 16 vCPUs (AMD EPYC), summing to 56 s.", "PBEsol+U search for the lowest filling of the orbitals (38 atoms, 8 k-points, spin-polarised, light settings): 16 s on 4 vCPUs (AMD EPYC).", "PBEsol+U relaxation (38 atoms, 24 k-points, spin-polarised, 9 steps): 29 s on 16 vCPUs (AMD EPYC).", "PBEsol+U single point with band energies, 2 runs (38 atoms, 100 k-points, spin-polarised): 36 s (bands at 75 k-points) and 52 s (bands at 108 k-points) on 16 vCPUs (AMD EPYC).", "PBEsol+U DFPT permittivity and Born charges with their ground state (38 atoms, 24 k-points, further k-points of its own for the field's response, spin-polarised): 2.1 min on 16 vCPUs (AMD EPYC).", "phono3py and FourPhonon, phonon Boltzmann transport with three-phonon scattering and randomly sampled four-phonon processes, after a fit of force constants to given forces (19 atoms, 441 three-phonon q-points): 13 min on 16 vCPUs (AMD EPYC).", "Together these used 34 vCPU-hours."]}}